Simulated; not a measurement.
{"formula": "W3MoTe8", "space_group": "P-6m2", "property": "Seebeck coefficient against doping and temperature", "of": {"carriers": "holes"}, "method": {"name": "Boltzmann equation at a constant relaxation time, on HSE06's bands with spin–orbit coupling, as our own script fitted them to its levels and r²SCAN's", "program": "The DFT code and BoltzTraP2 26.3.1", "known_error": "In our tests on 16 doped crystals with gaps under 1 eV in r²SCAN, it missed 66 measured coefficients by 20 μV/K in the median, and nine in ten by under 70."}, "notes": ["BoltzTraP2 interpolated the bands from 52 k-points that symmetry leaves distinct, and misses further points near the edges by about 3 meV.", "Each mass is that of one parabolic band with as many holes and the same conductivity or Seebeck coefficient. Those are of the holes alone, and count the undoped crystal's own among them.", "While one sign of carrier conducts, the coefficient depends on how the relaxation time changes with energy, and not on its length. The second set of values has scattering in proportion to the density of states, which in doped crystals missed measurements by more, nearly always falling short, and sometimes had the wrong sign.", "The highest power factor is sought among the dopings of 10¹⁷ to 10²¹ per cm³ that give the coefficient the carriers' own sign, and leave the Fermi level within 0.5 eV of the gap.", "Doping only moves the Fermi level in the static crystal's bands, which is crude at 10²¹ per cm³. Phonon drag and polarons are left out, and whether the crystal can be so doped or so heated isn't calculated.", "The remaining notes are on the crystal's structure and ground state.", "Without spin–orbit coupling, a narrow gap in r²SCAN+rVV10 of a compound of Sb, Te, Hg or Tl can be too wide as well as too narrow.", "With spin–orbit coupling a gap in r²SCAN+rVV10 is usually too narrow, so it needn't be nearer the real one than the gap without."], "caution": "Some of these results are doubtful; see the notes after them.", "values": {"seebeck_coefficient_microvolt_per_K": null}, "structure": {"cell": {"a": 3.54, "c": 28.406}, "sites": [["W", "1a", 0, 0, 0], ["W", "2h", "1/3", "2/3", 0.2501], ["Mo", "1b", 0, 0, 0.5], ["Te", "2g", 0, 0, 0.1868], ["Te", "2g", 0, 0, 0.3134], ["Te", "2h", "1/3", "2/3", 0.0633], ["Te", "2h", "1/3", "2/3", 0.4368]], "relaxed_in": "r²SCAN+rVV10", "starting_structure": "a calculated one from the Alexandria database"}, "ground_state": {"method": "r²SCAN+rVV10", "program": "dft", "energy_above_hull_meV_per_atom": 23, "magnetic_order": "none"}, "notes_on_the_results": {"notes": ["The interpolation puts a band edge 41 meV beyond every calculated level, which is more than our check allows. So the figures are only a guide, and aren't counted as this crystal's values.", "The bands are r²SCAN's, corrected by a fit to HSE06's own levels at 35 k-points. Near the edges the fit misses a point that is left out of it by about 6 meV, on average.", "The bands have a gap of 0.89 eV, against a gap of 0.76 eV in r²SCAN with spin–orbit coupling. HSE06 was made self-consistent on a thin k-mesh, which can widen a narrow gap by about 0.05 eV.", "Within 0.3 eV of their top, the valence bands have maxima at K (2 valleys, in one spin–orbit branch), at K (2 valleys, in one spin–orbit branch, 0.02 eV lower), at H (2 valleys, in one spin–orbit branch, 0.03 eV lower), at Γ (one valley, 0.19 eV lower) and further off at other points. Valleys with a barrier of under 15 meV between them count as one. Where the coupling parts the spins, a valley that is named for a point may lie beside it.", "The undoped crystal's own electrons and holes change the coefficient by 10 μV/K or more up to 10¹⁸ per cm³ at 900 K, and the second set's often at heavier doping and lower temperature too. Those values hang on the gap, and on giving electrons and holes the same relaxation time.", "The undoped values hang on the gap, and the coefficient above all on the assumption that electrons and holes have the same relaxation time. At 600 K they hold only for a perfect crystal, since a real one's defects can outnumber so few carriers. At 300 K the gap is too wide for the sums to give them.", "The values without an axis are for grains of all orientations side by side. It can conduct under 5% as well along c as it does at best, so the coefficient there is of little use, and a few carriers of the other sign can set it."]}, "run_times": {"this_property": ["r²SCAN single point, 2 runs (12 atoms): 13 s (49 k-points) and 31 s (242 k-points) on 4 vCPUs (AMD EPYC).", "r²SCAN single point with band energies (12 atoms, 162 k-points, bands at 61 k-points): 17 s on 16 vCPUs (AMD EPYC).", "r²SCAN single point with band energies (12 atoms, 162 k-points, bands at 11 k-points): 29 s on 4 vCPUs (AMD EPYC).", "r²SCAN+SOC single point with band energies, 3 runs (12 atoms, 64 k-points): from 9 s (bands at 5 k-points) to 42 s (bands at 56 k-points) on 16 vCPUs (AMD EPYC), summing to 77 s.", "Gaussian-process model of a hybrid's correction to the bands, 3 runs: 1 to 2 s each on 4 vCPUs (AMD EPYC), summing to 4 s.", "HSE06+SOC single point with band energies, 5 runs (12 atoms, 25 k-points, bands at 6 k-points, light settings): 1.9 to 6.2 min each on 32 vCPUs, summing to 15 min.", "BoltzTraP2, band interpolation and Boltzmann transport (12 atoms, 32 bands, 52 irreducible k-points): 7 s on 4 vCPUs (AMD EPYC).", "BoltzTraP2, band interpolation and search for valleys (12 atoms, 32 bands, 52 irreducible k-points): 3 s on 4 vCPUs (AMD EPYC).", "Together these used 8.5 vCPU-hours."]}}